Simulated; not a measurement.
{"formula": "Y3FeCo6Ni2", "space_group": "R-3m", "property": "orbital make-up of the electronic states", "method": {"name": "r²SCAN, with Löwdin's projections of the states", "program": "our DFT code", "known_error": "In our tests on 61 crystals, our DFT code and VASP agreed within 0.05 eV on a centre and 1 point on a share nine times in ten, but another choice of orbitals often changes a share by 10 to 60% of itself, and typically moves a centre by 0.1 eV, or by 0.3 for an early metal's d and 0.7 for a metal's p."}, "notes": ["Our DFT code projects the states on free atoms' orbitals, made orthogonal by Löwdin's method, and our own script averages over energy, so counts and shares are approximate.", "A shell's centre is the mean energy of the middle 80% of its filled states, over all its element's atoms, and its marks are the means around their 10% and 90% points. Its count includes its share of the bonds, so a formally empty shell has one too.", "Energies are from the Fermi level, and states are counted down to −12 eV, or −17 for Y 4d. A shell may have gaps between its marks, so its centre is a mean and needn't be a level. Weight in a distant band can pull a mark far out, and the centre too.", "Densities of states are of both spins, and are converged to about 5%, except beside narrow peaks and in dips. Those at the Fermi level are averaged over about 0.1 eV, so beside a steep edge they take in its tail.", "The rest of the states lies in shells that aren't named, such as most elements' outer s, or in no orbital, as between the atoms. Most metals' empty p shells aren't projected on, so their neighbours' counts and shares take in part of that weight.", "The d shell of Y is wide enough to take in part of the neighbours' states, so its weight in the filled states and at the Fermi level can be too high.", "The remaining notes are on the crystal's structure and ground state.", "r²SCAN puts the magnetic metals Cr, Fe and Co too low in energy beside many of their compounds, so one that has been made can seem unstable, most of all where that element is among its competing phases.", "r²SCAN can give a metal moments that are too large, or that the real one lacks, and can choose the wrong order."], "structure": {"cell": {"a": 4.984, "c": 24.441}, "sites": [["Y", "3a", 0, 0, 0], ["Y", "6c", 0, 0, 0.1391], ["Fe", "3b", 0, 0, 0.5], ["Co", "18h", 0.1673, 0.8327, 0.2519], ["Ni", "6c", 0, 0, 0.3325]], "relaxed_in": "r²SCAN", "starting_structure": "a calculated one from the Open Quantum Materials Database"}, "values": {"filled_shells": {"Y 4d": {"electrons_per_atom": 2.4, "centre_eV": -2.52, "lower_mark_eV": -4.8, "upper_mark_eV": -0.6}, "Fe 3d": {"electrons_per_atom": 6.7, "centre_eV": -3.02, "lower_mark_eV": -4.5, "upper_mark_eV": -1.2}, "Co 3d": {"electrons_per_atom": 7.8, "centre_eV": -2.52, "lower_mark_eV": -4.1, "upper_mark_eV": -0.9}, "Ni 3d": {"electrons_per_atom": 8.8, "centre_eV": -2.04, "lower_mark_eV": -3.6, "upper_mark_eV": -0.8}}, "states_at_the_fermi_level_per_eV_per_atom": 0.79, "mean_states_per_eV_per_atom_in_ranges_from_the_fermi_level": {"−1.5 to 0 eV": 1.15, "−0.3 to 0 eV": 0.81, "0 to 0.3 eV": 1.0, "0 to 1.5 eV": 0.96}, "shares_at_the_fermi_level_percent": {"Co 3d": 54, "Y 4d": 13, "Ni 3d": 13, "Fe 3d": 7, "the rest": 13}, "states_at_the_fermi_level_per_eV_per_atom_of_its_element": {"Y 4d": 0.42, "Fe 3d": 0.63, "Co 3d": 0.85, "Ni 3d": 0.61}}, "ground_state": {"method": "r²SCAN", "program": "our DFT code", "energy_above_hull_meV_per_atom": 88, "magnetic_order": "ferromagnetic"}, "notes_on_the_results": {"notes": ["Within 1.5 eV of the Fermi level the density of states, per eV and atom and averaged over about 0.1 eV, is highest (1.94) at the lower end of that range. Within 1.5 eV of the Fermi level it is lowest (0.61) at the upper end of that range."]}, "run_times": {"this_property": ["Our DFT code, r²SCAN single point with density of states (12 atoms, 8×8×8 k-mesh, 16×16×16 k-mesh for the density of states, spin-polarised): 69 s on 16 vCPUs (AMD EPYC)."]}}